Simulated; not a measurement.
{"formula": "Nd2Cu2O5", "space_group": "Pbam", "property": "magnetic ground state among collinear orders", "method": {"name": "r²SCAN+U (U = 3 eV on Cu)", "program": "our DFT code", "known_error": "It can choose the wrong order, or give one to a crystal that really has none, and on three antiferromagnets of divalent Cu in our tests, r²SCAN with a U made the strongest coupling 1.3 to 1.9 times the measured one. Its competing phases and elements may have used one too. Put on one zero, their energies agreed within 0.13 meV per atom in nine of ten, but about one magnetic run in fifty ended in another state."}, "notes": ["The moments are spins alone, and a site's is that within a sphere whose radius is about 0.4 of its atom's shortest bond.", "A label such as O3 counts that element's sites, in the structure's order.", "Nd is calculated as trivalent, with its 4f electrons held in the core, so their moment and levels are left out. Its PAW file is pslibrary's, regenerated with an added f projector that was set by agreement with VASP.", "In our tests on ten oxides and oxychlorides of divalent Cu, the gap in r²SCAN with a U missed measured ones by 0.4 eV on average, and was from 1.0 too narrow to 0.4 too wide."], "caution": "Some of these results are doubtful; see the notes after them.", "structure": {"cell": {"a": 5.728, "b": 10.016, "c": 3.77}, "sites": [["Nd", "4g", 0.1451, 0.1505, 0], ["Cu", "4h", 0.1894, 0.4065, 0.5], ["O", "2b", 0, 0, 0.5], ["O", "4g", 0.2249, 0.4007, 0], ["O", "4h", 0.0892, 0.7033, 0.5]], "relaxed_in": "r²SCAN+U (U = 3 eV on Cu)", "starting_structure": "a measured one from the Crystallography Open Database"}, "values": {"magnetic_order_without_4f_moments": "antiferromagnetic", "kind_of_order_is_decided_in_this_method": true, "net_moment_without_4f_moments_μB_per_formula_unit": 0.0, "site_moments_without_4f_moments_μB": {"Cu": [0.6, -0.6], "O3": [0.09, -0.09]}, "list_of_orders": [{"order": "the ground state's order (spins opposed in all of the Cu–Cu pairs at 2.78 Å, all at 3.75 Å, all at 4.15 Å and none at 4.30 Å)", "energy_meV_per_magnetic_atom": -118}, {"order": "spins opposed in none of the Cu–Cu pairs at 2.78 Å, all at 3.75 Å, all at 4.15 Å and half at 4.30 Å", "energy_meV_per_magnetic_atom": -112}, {"order": "spins opposed in all of the Cu–Cu pairs at 2.78 Å, all at 3.75 Å, all at 4.15 Å and all at 4.30 Å", "energy_meV_per_magnetic_atom": -108}, {"order": "spins opposed in none of the Cu–Cu pairs at 2.78 Å, all at 3.75 Å, none at 4.15 Å and none at 4.30 Å", "energy_meV_per_magnetic_atom": -83}, {"order": "parallel spins", "energy_meV_per_magnetic_atom": 0}]}, "ground_state": {"method": "r²SCAN+U", "program": "our DFT code", "energy_above_hull_meV_per_atom": 32}, "notes_on_the_results": {"notes": ["By their coarse meshes of k-points, the list's energies can be several meV off.", "Spins are opposed in all of the Cu–Cu pairs at 2.87 Å and in all at 3.77 Å. The pairs that O bridges at over 140° are Cu–O–Cu at 3.77 Å (167°) and 4.02 Å (180°), all opposed; and Cu–O–Cu at 4.25 Å (157°), all parallel.", "This is the lowest state found from 14 collinear starts. The list's distances and energies, per Cu, are from rougher runs with fewer k-points, on the structure relaxed from parallel spins. With the two compared states relaxed and with the full k-points, this state lies 131 meV per Cu below parallel spins. The list leaves out further states, from −80 up.", "The electrons with a U may settle in several states, and this is the lowest that a search found in this cell."]}}